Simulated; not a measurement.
{"fragment": "CH3CCHCCH3", "formula": "C5H7", "face": "θ-CuAl₂(101)", "about": "Part of a network of reactions for the thermal atomic layer deposition of CuAl2 on itself. The slab was cut from the crystal at rev-vdW-DF2's lattice (a = 6.044, c = 4.870 Å), and is 6.3 Å thick, with its lowest 42% of atoms held and Al and Cu outermost. In rev-vdW-DF2 its surface energy is 20% above that of the lowest face that was tried, (001), at chemical potentials midway between those of the film's equilibria with its two neighbouring solids. In rev-vdW-DF2's tests of this slab with Cl, CO and an adatom, a finer k-mesh than the energies' moved an energy of adsorption by up to 0.03 eV (2.5%), a wider cell (where the site was the same) by 0.01 eV (1.1%), and more held layers by 0.11 eV (10.4%), where the percentages are of those energies' mean size. By rev-vdW-DF2's static energies this ending would take up more Al even at the film's Al-poor limit, so a lone fragment here binds to a face that would probably be partly covered. The film is taken to be this form of the crystal, though it may grow in another, or be amorphous.", "method": "Plane-wave PAW DFT. rev-vdW-DF2 made the structures and vibrations, from starts that learned potentials proposed, and r²SCAN+rVV10, optB88-vdW and RPBE are single points on those structures. optB88-vdW is close kin to rev-vdW-DF2, so their agreement shows little, and RPBE has no dispersion, so it binds large fragments too weakly. A star marks what is adsorbed. Each fragment is alone in its cell on a clean face, where a film that grows is crowded and rough. Energies are electronic, with no zero-point energy unless they say so. The slab is Al48Cu24, with its lowest 30 atoms held, in a cell of 1.41 nm² by 22.5 Å, with a dipole correction. Its k-mesh is 2×2 shifted for structures and 3×3 shifted for energies, which are extrapolated from a Gaussian smearing of 0.2 eV. Each energy had a search for lower electronic states. rev-vdW-DF2's also tested for a magnet, and the other methods have spin only where it found one. Free molecules and solids were relaxed in rev-vdW-DF2 too, in cells and meshes of their own, and each method has one cutoff for them and the slab. Atoms count as bonded within 1.22 times the sum of their covalent radii plus 0.1 Å, and hollows of different stacking aren't told apart. Wavenumbers are with the slab held still, so by the reduced mass the stretch of a bond to one of its atoms is too low, by up to about half where that atom is much the lighter.", "search": "The learned potential PET-MAD relaxed 112 starts, which were made by docking it at random sites. It then tried 96 changes to the lowest. Another learned potential relaxed 144 more starts. DFT relaxed 5 of the proposed structures.", "known_errors": ["Against 9 binding energies of H, O and small molecules on Ru, Rh and Ir, derived from measurements, the mean absolute error was 0.33 eV (29% of the mean size) in rev-vdW-DF2, 0.49 (43%) in r²SCAN+rVV10, 0.33 (29%) in optB88-vdW and 0.29 (25%) in RPBE. In rev-vdW-DF2, all of them were too strong. RPBE's error is mostly that of NH₃ and two alkanes, which it binds too weakly or not at all. In rev-vdW-DF2, 7 differences between them of over 0.2 eV (0.61 on average) were 25% off, and 100% had the right sign. So rev-vdW-DF2 missed our pass mark (0.2 eV and 25%, with differences under 50% off and 85% right in sign). Trends between faces are barely tested. No measured case had a halogen, a precursor or a large ligand, or was on Mo or a compound.", "A random 75 early fragments were searched again, about three times as hard and from another seed. In rev-vdW-DF2 that found a state over 0.1 eV lower (3% of a mean formation energy) in 6 of them, by at most 0.8 eV. The larger ones among them had had about 50 to 65 starts on PET-MAD, where later ones have 112."], "first_starts_that_became_something_else_on_PET-MAD": {"cyclo[C(CH3)C(CH3)CH]*": 7, "CH3CCCCH3* + H*": 2, "CH3C(CH)CCH3*": 1}, "formation_energy_eV": {"reaction": "5 CH4(g) → CH3CCHCCH3* + 6.5 H2(g)", "rev-vdW-DF2": 4.92, "r²SCAN+rVV10": 5.49, "optB88-vdW": 4.78, "RPBE": 6.39, "range": "1.61 eV, 30% of their mean size (0.71 eV without RPBE)", "signs": "agree"}, "in_rev-vdW-DF2": {"bonded": "C to 2 Al; C to 1 Al and 1 Cu", "bonds_to_the_slab_Å": {"C5–Al(s)": [2.03, 2.15], "C8–Al(s)": [2.01], "C8–Cu(s)": [2.13]}, "own_bonds_Å": {"C1–C5": 1.54, "C5–C6": 1.44, "C6–C8": 1.4, "C8–C9": 1.53}, "bader_charge_e": -1.88, "bader_charges_e": {"C1": 0.02, "C5": -1.08, "C6": -0.04, "C8": -0.75, "C9": 0.02}, "work_function_eV": {"clean": 4.6, "with_it": 4.33}, "d_band_centre_of_the_bonded_atoms_when_clean_eV": -3.3, "largest_move_of_a_slab_atom_Å": 1.12, "wavenumbers_cm-1": "106 117 128 144 200 203 210 221 303 329 375 519 523 880 913 944 990 1003 1035 1062 1191 1262 1347 1354 1397 1414 1431 1432 1434 2880 2886 2906 2936 2954 2961 2970", "poses_and_their_eV_above_it_on_the_structures_mesh": [["C to 1 Al and 1 Cu (×2); C to 1 Cu", -0.01], ["C to 2 Al; C to 1 Al and 1 Cu", 0.0], ["C to 1 Al and 1 Cu (×2)", 0.1], ["C to 1 Al and 1 Cu; C to 1 Cu; C to 2 Al", 0.23]], "structure_Å": "C1 0.00 0.00 2.46; H2 0.81 -0.49 3.03; H3 -0.67 0.49 3.18; H4 -0.58 -0.81 1.98; C5 0.56 1.00 1.43; C6 1.40 2.01 2.01; H7 1.67 1.81 3.07; C8 1.99 3.17 1.48; C9 2.87 3.97 2.44; H10 2.26 4.47 3.22; H11 3.44 4.77 1.93; H12 3.61 3.33 2.95; Al(s) 1.66 0.15 -0.20; Al(s) -0.82 1.44 0.01; Cu(s) 2.99 2.41 -0.25; Al(s) 1.26 4.28 -0.02"}, "notes_on_the_results": {"doubts": ["It moves an atom of the slab by 1.12 Å, so it doesn't simply lie on the face as that was cut."]}, "run_times": ["a search for a fragment's poses with the learned potential PET-MAD (84 atoms): 662 s on 16 vCPUs (AMD EPYC).", "relaxations with a learned potential, and not DFT (84 atoms): 27 s on one shared H100.", "rev-vdW-DF2 relaxation of a slab, 6 runs (72 to 84 atoms): 53 to 211 s each on 16 vCPUs (AMD EPYC, Intel Xeon).", "rev-vdW-DF2 single point on a slab, with a search for lower electronic states, 4 runs (72 to 84 atoms): 18 to 276 s each on 16 vCPUs (AMD EPYC, Intel Xeon).", "r²SCAN+rVV10 single point on a slab, with a search for lower electronic states, 2 runs (72 to 84 atoms): 152 to 173 s each on 16 vCPUs (AMD EPYC, Intel Xeon).", "optB88-vdW single point on a slab, with a search for lower electronic states, 2 runs (72 to 84 atoms): 28 to 88 s each on 16 vCPUs (AMD EPYC, Intel Xeon).", "RPBE single point on a slab, with a search for lower electronic states, 2 runs (72 to 84 atoms): 21 to 30 s each on 16 vCPUs (AMD EPYC).", "rev-vdW-DF2 force constants of an adsorbate by finite differences in the DFT code, 2 runs (84 atoms): 440 to 743 s each on 16 vCPUs (AMD EPYC, Intel Xeon)."]}